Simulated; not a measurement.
{"formula": "Rh4PdPt5", "space_group": "P4/mmm", "property": "orbital make-up of the electronic states", "method": {"name": "r²SCAN, with Löwdin's projections of the states", "program": "our DFT code", "known_error": "In our tests on 61 crystals, our DFT code and VASP agreed within 0.05 eV on a centre and 1 point on a share nine times in ten, but another choice of orbitals often changes a share by 10 to 60% of itself, and typically moves a centre by 0.1 eV, or by 0.3 for an early metal's d and 0.7 for a metal's p."}, "notes": ["Our DFT code projects the states on free atoms' orbitals, made orthogonal by Löwdin's method, and our own script averages over energy, so counts and shares are approximate.", "A shell's centre is the mean energy of the middle 80% of its filled states, over all its element's atoms, and its marks are the means around their 10% and 90% points. Its count includes its share of the bonds, so a formally empty shell has one too.", "Energies are from the Fermi level, and states are counted down to −12 eV. A shell may have gaps between its marks, so its centre is a mean and needn't be a level. Weight in a distant band can pull a mark far out, and the centre too.", "Densities of states are of both spins, and are converged to about 5%, except beside narrow peaks and in dips. Those at the Fermi level are averaged over about 0.1 eV, so beside a steep edge they take in its tail.", "The rest of the states lies in shells that aren't named, such as most elements' outer s, or in no orbital, as between the atoms. Most metals' empty p shells aren't projected on, so their neighbours' counts and shares take in part of that weight.", "These states are calculated without spin–orbit coupling, which would split Pt 5d.", "The remaining notes are on the crystal's structure and ground state.", "The magnetic orders were compared without spin–orbit coupling, which is strong on Rh, and can change which is lowest.", "r²SCAN can give a metal moments that are too large, or that the real one lacks, and can choose the wrong order."], "caution": "The crystal's structure or ground state is in some doubt; see the notes after the results.", "structure": {"cell": {"a": 2.742, "c": 19.541}, "sites": [["Rh", "2g", 0, 0, 0.2018], ["Rh", "2g", 0, 0, 0.3999], ["Pd", "1a", 0, 0, 0], ["Pt", "1d", 0.5, 0.5, 0.5], ["Pt", "2h", 0.5, 0.5, 0.1036], ["Pt", "2h", 0.5, 0.5, 0.3009]], "relaxed_in": "r²SCAN", "starting_structure": "a calculated one from the Alexandria database"}, "values": {"filled_shells": {"Rh 4d": {"electrons_per_atom": 8.2, "centre_eV": -2.86, "lower_mark_eV": -5.8, "upper_mark_eV": -0.5}, "Pd 4d": {"electrons_per_atom": 9.2, "centre_eV": -2.78, "lower_mark_eV": -5.3, "upper_mark_eV": -0.7}, "Pt 5d": {"electrons_per_atom": 8.9, "centre_eV": -3.68, "lower_mark_eV": -6.0, "upper_mark_eV": -0.9}}, "states_at_the_fermi_level_per_eV_per_atom": 1.28, "mean_states_per_eV_per_atom_in_ranges_from_the_fermi_level": {"−1.5 to 0 eV": 1.31, "−0.3 to 0 eV": 1.41, "0 to 0.3 eV": 1.38, "0 to 1.5 eV": 0.77}, "shares_at_the_fermi_level_percent": {"Rh 4d": 48, "Pt 5d": 40, "Pd 4d": 7, "the rest": 5}, "states_at_the_fermi_level_per_eV_per_atom_of_its_element": {"Rh 4d": 1.54, "Pd 4d": 0.86, "Pt 5d": 1.03}}, "ground_state": {"method": "r²SCAN", "program": "our DFT code", "energy_above_hull_meV_per_atom": 3, "magnetic_order": "ferrimagnetic", "kind_of_order_is_decided_in_this_method": false}, "notes_on_the_results": {"notes": ["Within 1.5 eV of the Fermi level the density of states, per eV and atom and averaged over about 0.1 eV, is highest (1.46) at +0.25 eV. Within 1.5 eV of the Fermi level it is lowest (0.25) at the upper end of that range.", "The remaining notes are on the crystal's structure and ground state.", "The magnetic order is undecided, since the lowest states are too close to rank with confidence."]}, "run_times": {"this_property": ["Our DFT code, r²SCAN single point with density of states, 2 runs (10 atoms, 2,304-point k-mesh for the density of states, spin-polarised): 55 s (1,083 k-points) and 67 s (507 k-points) on 16 vCPUs (AMD EPYC)."]}}